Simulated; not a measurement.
{"formula": "BaSrAuGa", "space_group": "Amm2", "property": "Bader charges", "method": {"name": "r²SCAN, with Bader's analysis of the density", "program": "our DFT code", "known_error": "In our tests on over 100 crystals, our DFT code's and VASP's mean charges of an element differed by 0.01 e in the median, and by about 0.3 e at most, in perchlorates, where our DFT code's match a calculation with all the electrons."}, "notes": ["A Bader charge is not an oxidation state: in a salt it's usually smaller, and in an alloy it also counts how the atoms share the space.", "Our own script averages the atoms' charges, and gives any maximum of the density on a bond between two like atoms of a non-metal or metalloid to those atoms.", "Electrons between the atoms, as in an electride, count as an atom's unless the density has a maximum there.", "The values leave out spin–orbit coupling."], "structure": {"cell": {"a": 4.671, "b": 4.936, "c": 11.295}, "sites": [["Ba", "2a", 0, 0, 0], ["Sr", "2b", 0.5, 0, 0.2905], ["Au", "2b", 0.5, 0, 0.5987], ["Ga", "2a", 0, 0, 0.7016]], "relaxed_in": "r²SCAN", "starting_structure": "a calculated one from the Alexandria database"}, "values": {"mean_charges_e": {"Ba": 1.1, "Sr": 1.31, "Au": -1.55, "Ga": -0.85}, "mean_basin_volumes_Å3": {"Ba": 32.1, "Sr": 23.9, "Au": 39.8, "Ga": 34.3}}, "ground_state": {"method": "r²SCAN", "program": "our DFT code", "energy_above_hull_meV_per_atom": 74, "magnetic_order": "none"}, "run_times": {"this_property": ["Our DFT code, r²SCAN single point with Bader charges (4 atoms, 1,512 k-points): 42 s on 4 vCPUs (AMD EPYC)."]}}